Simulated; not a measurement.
{"formula": "Cd6FeO8", "space_group": "I4/mmm", "property": "refractive index and optical absorption", "method": {"name": "r²SCAN+U by independent particles, moved to HSE06's gap, without excitons, local fields, phonons or spin–orbit coupling", "program": "dft", "known_error": "We have no test on magnets, and in our tests on 54 other crystals with direct gaps over 1.2 eV, it missed the refractive index measured below the gap by 3% on average."}, "notes": ["HSE06 can hold up moments and open a false gap in a compound that is really a metal, as many with one d electron or a mixed valence are.", "The onsets share the error of HSE06's gap. In our tests on 44 magnetic insulators of 3d metals, HSE06 missed the measured gap, mostly an edge of absorption, by 0.7 eV on average, and was usually too wide.", "The remaining notes are on the crystal's structure and ground state.", "In our tests on oxides, the gap in r²SCAN with a U missed measured ones by 0.5 eV on average, and was about as often too wide as too narrow.", "r²SCAN+U can choose the wrong magnetic order, or give one to a crystal that really has none.", "With a U, an order of the d orbitals can distort a crystal far more than it really does."], "caution": "Some of these results are doubtful; see the notes after them.", "values": {"refractive_index_at_long_wavelengths": 2.35, "electronic_permittivity": 5.53, "refractive_index_at_589_nm": 2.46, "refractive_index_at_589_nm_by_polarisation": {"across c": 2.58, "along c": 2.18}, "birefringence_at_long_wavelengths": 0.105, "birefringence_at_589_nm": 0.405, "abbe_number": null, "onset_of_direct_absorption_at_1_per_μm_eV": 1.37, "onset_above_band_gap_eV": 0.16, "onset_of_direct_absorption_at_10_per_μm_eV": 3.04, "direct_absorption_at_589_nm_per_μm": 2.2, "efficiency_of_an_ideal_solar_cell_0.5_μm_thick_by_direct_absorption_percent": 27.5}, "structure": {"cell": {"a": 6.512, "c": 9.435}, "sites": [["Cd", "4c", 0, 0.5, 0], ["Cd", "8f", 0.25, 0.25, 0.25], ["Fe", "2a", 0, 0, 0], ["O", "4d", 0, 0.5, 0.25], ["O", "4e", 0, 0, 0.2268], ["O", "8h", 0.2071, 0.2071, 0]], "relaxed_in": "r²SCAN+U (U = 2.5 eV on Fe)", "starting_structure": "a calculated one, made by putting other elements into a structure from the Materials Project or the Crystallography Open Database and relaxing it with the learned potential PET-OMat"}, "ground_state": {"method": "r²SCAN+U", "program": "dft", "energy_above_hull_meV_per_atom": 47, "magnetic_order": "ferromagnetic"}, "notes_on_the_results": {"notes": ["Every transition is moved up by 0.83 eV, which makes the least direct gap 1.37 eV, as in HSE06. The band gap in HSE06 is 1.21 eV, and without a phonon or the flip of a spin nothing is absorbed between the two.", "The transition across r²SCAN+U's least direct gap, at Γ, is forbidden or nearly so: its Kane energy 2|p|²/m is under 0.01 eV. The first transition at that point whose mean Kane energy is 1 eV or more lies 1.23 eV higher.", "Some polarisation reaches 1 per μm at 1.37 eV, and at 1.52 eV all of them do, a spread of 0.15 eV. By axis, it is first reached at 1.52 eV across c and 1.37 eV along c.", "Up to 8 eV, the mean ε₂, smoothed by 0.1 eV, has peaks of 1.8 at 1.6 eV, 4.9 at 4.2 eV, 4.8 at 4.7 eV and 4.2 at 6.0 eV.", "Light of 589 nm lies above the direct gap, so the index there is the real part of a complex one, which we haven't tested and which can change fast with the wavelength. The mean index rises by 0.2605 from 656 to 486 nm, for an Abbe number of 5.6, which doesn't count, since the crystal absorbs at or near those wavelengths.", "Sunlight (AM1.5G) offers 39.3 mA/cm² above the band gap of 1.21 eV, of which a film 500 nm thick on a mirror, with no reflection at its front, absorbs 32.6 by direct transitions. With only the radiative loss of a perfect absorber with that gap, a film's efficiency would be 27.5%. That is as uncertain as the absorption near the edge.", "The shift exceeds the gap that it corrects, so the strength of the absorption near the edge is uncertain. Where that absorption is strong, the index is uncertain too, even at long wavelengths. In a magnet one shift for all transitions is crude, and those within an ion's own shell, which colour many such crystals, are missing.", "The remaining notes are on the crystal's structure and ground state.", "The crystal's relaxation began in space group Fm-3m with 15 atoms in the primitive cell, and didn't keep that symmetry."]}, "run_times": {"this_property": ["HSE06 single point with band energies (15 atoms, 75 k-points, bands at 4 k-points, spin-polarised): 81 s on 16 vCPUs (Intel Xeon).", "r²SCAN+U single point with independent-particle optics (15 atoms, 200 k-points, 100-point k-mesh for the optics, 143 bands, k·p interpolation between the k-points, spin-polarised): 2.6 min on 4 vCPUs (Intel Xeon).", "r²SCAN+U single point with independent-particle optics (15 atoms, 200 k-points, 1 k-point for the optics, 25 empty bands, spin-polarised): 1.8 min on 4 vCPUs (Intel Xeon).", "Together these used 39 vCPU-minutes."]}}